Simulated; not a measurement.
{"formula": "PtTe", "space_group": "R-3m", "property": "phonon-limited electrical resistivity", "method": {"name": "Harmonic phonons and their coupling to the electrons by linear response in r²SCAN, without spin–orbit coupling, and then the Boltzmann equation, whose result our own script scales to the converged plasma energy", "program": "dft", "known_error": "In our tests it gave 0.35 to 1.6 times the measured resistivities of 37 compounds, and typically 0.85 times."}, "notes": ["The mesh of phonons stands for a supercell 11 Å wide. The electrons' smearing of 0.4 eV, with which the phonons were calculated, can hide a weak charge-density wave. For the sums over the Fermi surface, the phonons and their coupling were interpolated onto a much denser mesh.", "The resistivity that is given without an axis is the inverse of the conductivity's mean over directions, the mean free path is a mean too, and the plasma energy a root mean square.", "The wire is a square one along the best of three directions at right angles, whose walls scatter every electron diffusely. Wires in other directions may differ: in our two tests on cubic metals, they gave up to 7% more in NiAl, and about twice as much in ReO₃.", "Spin–orbit coupling is left out, which may matter with Pt.", "In our tests on 20 superconductors, λ in r²SCAN was typically 1.5 times the value inferred from experiment."], "caution": "Some of these results are doubtful; see the notes after them.", "structure": {"cell": {"a": 3.964, "c": 20.212}, "sites": [["Pt", "6c", 0, 0, 0.1301], ["Te", "6c", 0, 0, 0.4024]], "relaxed_in": "r²SCAN+rVV10", "starting_structure": "a measured one from the Crystallography Open Database"}, "values": {"resistivity_300K_microohm_cm": 13, "resistivity_by_axis_300K_microohm_cm": {"a": 11, "c": 24}, "resistivity_rise_300K_percent_per_K": 0.35, "resistivity_77K_microohm_cm": 2.7, "resistivity_of_8nm_wire_along_best_of_three_axes_300K_microohm_cm": 23, "current_weighted_mean_free_path_300K_nm": 9.7, "drude_lifetime_300K_fs": 11, "electronic_thermal_conductivity_by_wiedemann_franz_300K_W_per_m_K": 55, "plasma_energy_eV": 5.9, "plasma_energy_by_axis_eV": {"a": 6.4, "c": 4.6}, "root_mean_square_fermi_speed_1e6_m_per_s": 0.83, "states_of_both_spins_at_fermi_level_per_eV_per_atom": 0.45, "electron_phonon_coupling_lambda": 0.42, "transport_electron_phonon_coupling": 0.39, "phonon_energy_below_which_half_of_the_transport_coupling_lies_meV": 9.4, "phonon_energy_below_which_half_of_the_resistivity_at_77K_lies_meV": 8.2}, "ground_state": {"method": "r²SCAN+rVV10", "program": "dft", "energy_above_hull_meV_per_atom": 0, "magnetic_order": "none"}, "notes_on_the_results": {"notes": ["The values aren't for the structure given, but for the one to which it relaxes again in r²SCAN without dispersion forces, where its volume is 3.1% larger.", "In μΩ cm, the resistivity is 1207 times the transport coupling, λ_tr, over the square of the plasma energy in eV, times 0.98 for how fully 300 K excites the phonons, and times 0.99 for the rest: the current favours the states that scatter least, and the bands change within kT of the Fermi level. The rise with temperature and the value at 77 K are by Ziman's formula, which at 77 K lay 10 to 80% above the full Boltzmann equation in our tests.", "The mean free path isn't scaled to the converged plasma energy, and its convergence with the mesh for the Fermi surface wasn't checked. With an eighth of the points on the mesh for the Fermi surface, the resistivity comes out within 1%, and the wire's differs by under 1%. The full mesh's density of states is within 3% of the converged one. The phonons' own mesh wasn't refined. At q = (0, 0, 1.5) and q = (0.5, 0, 0.5) in the reciprocal axes of the cell that is given, where a distortion would double the primitive cell, the phonons are merely interpolated, so an instability there could be missed.", "The remaining notes are on the crystal's structure and ground state.", "Learned potentials relaxed some other structures of this formula and put them higher, and DFT didn't calculate them, so one may still be lower."]}, "run_times": {"this_property": ["r²SCAN single point (4 atoms, 108 k-points): 4 s on 4 vCPUs (AMD EPYC).", "r²SCAN relaxation (4 atoms, 500 k-points, 5 steps): 9 s on 4 vCPUs (AMD EPYC).", "r²SCAN relaxation (4 atoms, 2,704 k-points, 4 steps): 11 s on 16 vCPUs (AMD EPYC).", "r²SCAN DFPT electron–phonon coupling with its ground state, Boltzmann resistivity and Eliashberg equations (4 atoms, 432 k-points, 16-point q-mesh, 8,192-point fine k- and q-mesh): 19 min on 16 vCPUs (AMD EPYC).", "Together these used 5.2 vCPU-hours."]}}